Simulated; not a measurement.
{"formula": "ZrMn6Ge6", "space_group": "P6/mmm", "property": "plasma frequency and Fermi velocity", "method": {"name": "r²SCAN", "program": "The DFT code and BoltzTraP2 26.3.1", "known_error": "In our tests on 28 metals, its plasma frequencies missed the measured ones by 13% in the median and were mostly too high, most of all in the magnets Fe and FeSn, at 1.7 and 2.6 times the measured."}, "notes": ["BoltzTraP2 interpolated the bands from 350 irreducible k-points. The sums over the Fermi surface are at 300 K, without spin–orbit coupling. The plasma frequency is Drude's, unscreened. All electrons are taken to have one mean free path λ, which isn't calculated. Correlations that make electrons heavier are left out.", "These are the figures of the magnetic order that is given, and can change much with that order.", "The remaining notes are on the crystal's structure and ground state.", "r²SCAN can give a metal moments that are too large, or that the real one lacks, and can choose the wrong order."], "values": {"plasma_frequency_eV": 1.57, "rms_fermi_velocity_1e5_m_per_s": 2.34, "resistivity_times_mean_free_path_1e-16_ohm_m2": 50.3, "lowest_plasma_frequency_eV": 1.36, "highest_plasma_frequency_eV": 1.94, "resistivity_times_mean_free_path_along_best_axis_1e-16_ohm_m2": 34.5, "resistivity_times_mean_free_path_along_worst_axis_1e-16_ohm_m2": 65.2}, "structure": {"cell": {"a": 5.104, "c": 8.147}, "sites": [["Zr", "1a", 0, 0, 0], ["Mn", "6i", 0.5, 0, 0.2499], ["Ge", "2c", "1/3", "2/3", 0], ["Ge", "2d", "1/3", "2/3", 0.5], ["Ge", "2e", 0, 0, 0.3393]], "relaxed_in": "r²SCAN", "starting_structure": "a measured one from the Crystallography Open Database"}, "ground_state": {"method": "r²SCAN", "program": "dft", "energy_above_hull_meV_per_atom": 4, "magnetic_order": "antiferromagnetic"}, "notes_on_the_results": {"notes": ["The plasma frequency is 1.36 eV in the ab plane and 1.94 along c, with a root mean square of 1.57.", "The resistivity times λ is 65.2 × 10⁻¹⁶ Ω m² in the ab plane and 34.5 along c, with a harmonic mean of 50.3."]}, "run_times": {"this_property": ["r²SCAN single point with band energies, 7 runs (26 atoms, 300 k-points, spin-polarised): from 30 s (bands at 24 k-points) to 2.5 min (bands at 320 k-points) on 16 vCPUs (AMD EPYC), summing to 12 min.", "BoltzTraP2, band interpolation and Boltzmann transport, 4 runs (26 atoms): from 4 s (16 bands, 24 irreducible k-points) to 5 s (18 bands, 350 irreducible k-points) on 4 vCPUs (AMD EPYC), summing to 18 s.", "Together these used 3.2 vCPU-hours."]}}